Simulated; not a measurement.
{"formula": "Co2GaGe2", "space_group": "P-3m1", "property": "surface energy and work function", "of": {"face": "(1 0 -1 0)", "terminations": ["CoGe, with CoGe at 1.17 Å beneath it as cut", "Ga, with CoGe at 1.17 Å beneath it as cut"]}, "method": {"name": "r²SCAN on a slab", "program": "dft", "known_error": "In our r²SCAN tests, work functions were 0.2 eV too low on average and up to 0.7 (37 faces of 16 crystals), and five elements' mean surface energies within 21% of measurement; compounds' are untested."}, "notes": ["The slab has no spin, so any moment that Co would take up at the face is left out.", "The surface stress is rough: in our test on one face of a metal, it went from 0.8 to 1.9 N/m with the mesh and the thickness.", "The slab's two sides differ, so its energy and stress are their means, and any pair of numbers is in the order of the terminations.", "The slab is bare and stoichiometric. A learned potential (PET-OMat) chose its cut and starting positions, from which r²SCAN relaxed it, with its middle held. A reconstruction may have been missed, and no other thickness was tried.", "The remaining notes are on the crystal's structure and ground state.", "r²SCAN puts the magnetic metals Cr, Fe and Co too low in energy beside many of their compounds, so one that has been made can seem unstable, most of all where that element is among its competing phases."], "values": {"mean_surface_energy_J_per_m2": 1.31, "work_function_eV": [4.69, 4.17], "mean_tensile_surface_stress_averaged_over_directions_N_per_m": 2.4, "outer_atoms_move_out_from_slab_middle_A": [{"Co": -0.2, "Ge": 0.0}, {"Ga": 0.02}]}, "structure": {"cell": {"a": 4.053, "c": 4.718}, "sites": [["Co", "2d", "1/3", "2/3", 0.1523], ["Ga", "1a", 0, 0, 0], ["Ge", "2d", "1/3", "2/3", 0.6518]], "relaxed_in": "r²SCAN", "starting_structure": "a calculated one from the Alexandria database", "slab": {"atoms": 20, "thickness_A": 14.0, "surface_cell": {"a": 4.05, "b": 4.72, "gamma": 90.0}}}, "ground_state": {"method": "r²SCAN", "program": "dft", "energy_above_hull_meV_per_atom": 50, "magnetic_order": "none"}, "notes_on_the_results": {"notes": ["The cut breaks 15.7 Co–Ga (2.45 Å), 15.7 Ga–Ge (2.86 Å), 10.5 Co–Ge (2.52 Å), 5.2 Co–Co (2.75 Å) and 5.2 Ge–Ge (2.74 Å) bonds per nm², for the two new faces together.", "Another cut of this face gives 1.32 J/m²."]}, "run_times": {"this_property": ["The learned potential PET-OMat, first guess at the structure, which DFT may not use (5 atoms): 8 s on 4 vCPUs (AMD EPYC).", "The learned potential PET-OMat, screening and relaxations of candidate slabs, 3 runs (at most 112 atoms): from 35 s (1 face) to 3.4 min (13 faces) on 16 vCPUs (AMD EPYC), summing to 4.6 min.", "r²SCAN relaxation in a fixed cell (15 atoms, 81 k-points, cell with vacuum, 5 steps): 17 s on 4 vCPUs (Intel Xeon 6975P-C).", "r²SCAN relaxation in a fixed cell, 2 runs (cell with vacuum): 30 s (30 atoms, 81 k-points, 4 steps) and 91 s (40 atoms, 40 k-points, 6 steps) on 16 vCPUs (AMD EPYC).", "r²SCAN single point, 3 runs: from 12 s (5 atoms, 14×14×14 k-mesh) to 70 s (5 atoms, 4,704 k-points) on 4 vCPUs, summing to 2.0 min.", "r²SCAN single point, 2 runs: 4 s (40 atoms, 84 k-points, cell with vacuum) and 5 s (10 atoms, 1,596 k-points) on one H100 GPU.", "r²SCAN single point (30 atoms, 196 k-points, cell with vacuum): 47 s on 16 vCPUs (AMD EPYC).", "r²SCAN relaxation in a fixed cell (20 atoms, 72 k-points, cell with vacuum, 6 steps): 4.4 min on 4 vCPUs (Intel Xeon Platinum 8488C).", "r²SCAN single point, 2 runs: 2.8 min (20 atoms, 168 k-points, cell with vacuum) and 2.9 min (5 atoms, 3,192 k-points) on 4 vCPUs (Intel Xeon).", "Together these used 2.8 vCPU-hours and 9 s of an H100.", "These runs were for 4 cuts of its faces together."]}}